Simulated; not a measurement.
{"film": "amorphous InGaZnO₄ of low density (4.75 g/cm³)", "defect": "one added H", "method": "Plane-wave PAW DFT in VASP 6.6.1, with the potentials In_d, Ga_d_GW, Zn, O and H, at 450 eV, in a periodic amorphous cell of about 72 metal atoms, made self-consistent at the one k-point (¼, ¼, ¼). Each run begins with a rough one in PBEsol, which in a charged cell gives a BRMIX warning, as it starts from neutral atoms. Every run is a single point at a structure that r²SCAN relaxed in our DFT code, in a cell that a learned potential had quenched. A defect's structure is a minimum from a search about one site. It needn't be the lowest there, nor its charge the stable one. The cell has one defect for about 100 O, and a uniform background cancels any charge. Its O are matched to the perfect film's by the least movement, which also names any vacant site, and a distance from the defect is from the nearest of that site and its H. r²SCAN and LAK are meta-GGAs, and HSE06 is a screened hybrid. A shift is a core electron's binding energy, as XPS sees it, less its element's mean in the perfect cell. An initial-state shift has no hole, and is that of the depth of r²SCAN's 1s level, for the metals too. A shift with the hole comes from the cost in total energy of taking an electron from one atom's O 1s, In 3d, Ga 2p or Zn 2p shell and out of the cell, while the valence electrons relax, without spin, and the atoms and the other core electrons are held. That cost less the 1s level's depth is set against its mean over eight O, or two atoms of that metal, drawn at random from the perfect cell, and the difference is added to the initial-state shift. A defect's cell is aligned with the perfect one on the levels of the half of the atoms that lie furthest from the defect. The atoms described are any hydroxyl's O, the nearest metal to any H on metal and, where electrons are trapped, the nearby metal or pair of metals whose spheres gain most s electrons in r²SCAN. Beside an H, those must also match the metals that hold the electrons in our DFT code. If that leaves no O or no metal, the most changed one is added, which is that within 4 Å whose 1s level the defect moves most, up or down. In, Ga and Zn count as bonded to O within 2.65, 2.35 and 2.5 Å, and to H within 2.45, 2.2 and 2.25, and H to O within 1.3.", "film's_making": "The film is modelled by 8 cubic, periodic and stoichiometric cells of 168 atoms, with no surface and no hydrogen of their own. A learned potential cooled each from a melt, at 10 K/ps from 1,900 to 700 K, in a swollen box that it then released, which left it less dense, with wider voids. r²SCAN relaxed the cells to zero pressure, though a cube keeps a shear stress of about 1 GPa, and aged them: it put a vacancy (neutral, and +2) or a proton at each O, or a hydride beside each metal atom, relaxed, undid that and relaxed again, and kept any form that was over 0.04 eV lower with no O–O or metal–metal bond. A wider search can still find lower ones. A sputtered or ALD film isn't made so, and its structure may differ.", "known_errors": "An initial-state shift can have the wrong sign beside a defect: in our first 450 or so defects, r²SCAN's hole added 0.4 to 1.0 eV at a hydroxyl, and took 0.3 to 1.0 eV from a metal with trapped electrons, 0.2 ± 0.1 from a hydride's metal and 0.1 ± 0.2 from an O beside a vacancy. Beside a charged defect that was alone, with no free carriers, the shifts would be roughly 0.2 eV higher for each positive charge and lower for each negative one, which can be 100% of them, and that isn't added. The few drawn atoms leave the zero of the shifts with a hole unsure by about 0.04 eV, or 8% of a shift of 0.5 eV. In five defects' cells, a cutoff of 600 eV or four k-points moved r²SCAN's shifts by at most 0.01 eV, or 2% of their mean size. Between gases, such shifts were within about 5% of those of PySCF with all electrons, though each metal had only two or three gases. No larger cell was tried, and no second code has repeated a film.", "lab_check": "Against hydroxyls' measured O 1s shifts in eight crystalline hydroxides and oxyhydroxides, r²SCAN's were 14% (0.16 eV) off on average, mostly too small, which passes our bar of 25%. LAK's and HSE06's were 12% off. In amorphous InGaZnO₄, ZnGa₂O₄ and ZnAl₂O₄, seven separations of O 1s from a metal's line, less the same in that metal's own oxide, were 92% (0.23 eV) off in r²SCAN, which misses that bar, though the sources themselves scatter by 0.1 to 0.3 eV. The shifts of metal–metal bonds in GaSe and InSe had the right sign and were 33% too small, but are too few for a test. No shift at a vacancy or a hydride was checked.", "series": "XPS shifts: added H atoms in amorphous InGaZnO₄ of low density (4.75 g/cm³)", "cell": {"name": "cell 3, site 135", "atoms_with_no_defect": "In24 Ga24 Zn24 O96", "side_Å": 13.65, "film's_density_g/cm³": 4.75}, "charge": "+1", "hydrogen_is": "a hydroxyl", "atoms_within_4_Å_of_the_defect_or_described_below,_by_their_numbers_in_this_cell,_xyz_in_Å": "H 168: 0.00 0.00 0.00; O 153: 0.78 -0.56 0.06; Zn 60: 0.76 -2.15 -1.18; Zn 56: 1.63 -0.95 1.79; In 0: 2.96 0.60 -0.46; O 135: 2.41 2.10 0.86; O 151: -0.64 -2.06 -2.55; O 103: 2.41 0.85 -2.37; O 128: 3.28 -1.00 0.74; O 147: 2.02 0.25 3.26; O 146: 0.97 -3.85 -0.20", "atoms": [{"line": "O 1s of atom 153", "is": "a hydroxyl's O", "neighbours_(and_how_many_O_each_metal_has)": "Zn at 1.96 Å (4 O), Zn at 2.02 Å (4 O), In at 2.52 Å (5 O); H at 0.963 Å", "from_the_defect_Å": 0.96, "in_the_perfect_film": "Zn at 1.90 Å (4 O), Zn at 1.93 Å (4 O), In at 2.08 Å (4 O)", "moved_from_there_Å": 0.19, "initial-state_shift_in_r²SCAN_eV": 1.2, "of_which_the_change_from_the_perfect_film_eV": 1.79, "shift_with_the_hole_eV": {"r²SCAN": 2.17, "LAK": 2.25, "HSE06": 2.18}}, {"line": "Zn 2p of atom 60", "is": "the most changed metal within 4 Å", "neighbours": "O at 1.96, 1.97, 1.99 and 2.02 Å; nearest metal In at 2.96 Å", "from_the_defect_Å": 2.57, "in_the_perfect_film": "O at 1.93, 1.98, 2.00 and 2.07 Å; nearest metal In at 3.02 Å", "moved_from_there_Å": 0.14, "initial-state_shift_in_r²SCAN_eV": -0.24, "of_which_the_change_from_the_perfect_film_eV": 0.39, "shift_with_the_hole_eV": {"r²SCAN": -0.2, "LAK": -0.2, "HSE06": -0.21}}], "other_atoms_within_4_Å": {"columns": "the atom (and its neighbours), its distance from the defect in Å, its initial-state shift in r²SCAN, and the change in that from the perfect film, in eV", "rows": ["Zn 56 (4 O) 2.60 0.21 0.37", "In 0 (5 O, was 4 O) 3.06 0.22 0.36", "O 135 (In2Ga) 3.31 0.25 0.15", "O 151 (InGaZn) 3.34 -0.10 0.17", "O 103 (In2Zn) 3.48 0.15 0.09", "O 128 (InGaZn) 3.51 -0.12 0.49", "O 147 (Ga2Zn) 3.84 0.29 0.20", "O 146 (InZn2) 3.98 -0.28 0.12"]}, "initial-state_shifts_in_r²SCAN_of_the_cell's_95_O_other_than_a_hydroxyl's": {"mean_change_from_the_perfect_film_of_the_6_within_4_Å_eV": 0.2, "greatest_eV": {"here": 0.97, "at_the_same_sites_in_the_perfect_film": 0.85}, "number_over_+0.8_eV": {"here": 1, "at_the_same_sites_in_the_perfect_film": 1}}, "rough_addition_to_the_shifts_beside_the_defect_if_it_were_alone,_with_no_background_or_free_carriers,_as_a_point_charge_in_the_film's_calculated_static_permittivity_eV": 0.31, "mean_seconds_for_one_hole_on_16_vCPUs,_with_the_last_two_starting_from_r²SCAN's_orbitals": {"the start in PBEsol": 1020, "r²SCAN": 874, "LAK": 1028, "HSE06": 3794}, "run_times": ["r²SCAN ground state, with core levels and field gradients, in VASP, 2 runs (168 to 169 atoms): 928 to 1,209 s each on 16 vCPUs (AMD EPYC, Intel Xeon).", "single points with a core hole in r²SCAN, then LAK, then HSE06, in VASP, 2 runs (169 atoms): 6,417 to 7,022 s each on 16 vCPUs (AMD EPYC, Intel Xeon).", "LAK ground state, with core levels and field gradients, in VASP (169 atoms): 934 s on 16 vCPUs (AMD EPYC).", "HSE06 ground state, with core levels and field gradients, in VASP (169 atoms): 3,529 s on 16 vCPUs (AMD EPYC)."]}